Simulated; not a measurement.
{"material": "amorphous In₅₂Zn₃₆Sn₁₂ oxide", "family": "amorphous oxide semiconductors", "design": {"base": "In", "second": "Zn", "second_percent": 36, "third": "Sn", "third_percent": 12, "fourth": null, "fourth_percent": 0}, "nominal_atomic_percent": {"In": 21.85, "O": 57.98, "Sn": 5.04, "Zn": 15.13}, "method": "The learned potential PET-MAD-S 1.6 cooled 6 melts of about 100 atoms (starting temperature 3100 to 3600 K) at 68 to 79 K/ps, with its pressure corrected to DFT's, to 45% of their starting temperature, and then to 300 K in a few ps. r²SCAN+rVV10 then relaxed each glass's atoms and volume at 0 K. Springs kept the hot anions from pairing. So fast a quench leaves more disorder than a real glass has, and the composition may really crystallise or unmix. VASP then calculated the cells in r²SCAN+rVV10 at one k-point, without spin. A cell counts as relaxed if no force is over 0.15 eV/Å. A learned potential proposes how the ions follow a strain or a field, and directions in which it slides are pinned. That can leave one cell's modulus a fifth too high. The moduli are Voigt's averages, an upper bound. Neighbours are counted within 1.32 times the cation's usual distance to its three nearest anions, and their means are over the cations. The mean bond length averages each kind of bond's median. The formation energy is from the elements' crystals and molecules, whose runs had their own cutoff and k-meshes, with no correction. The electrons' responses are plain r²SCAN's. ε∞ is from our DFT code, by perturbation theory on a 3×3×3 mesh, with the cells as VASP had relaxed them. The ions' part of κ is VASP's, with Born charges from a finite field at one k-point. The spectrum is VASP's, of independent electrons on a 3×3×3 mesh, with the empty bands raised by HSE06's shift. Tauc's line is fitted where α is 30,000 to 200,000 per cm, and no gap is given where it ends well below the cells' lowest transitions. The index is at 633 nm, from our DFT code's ε∞, with that spectrum's dispersion.", "check_against_measurements": {"summary": "Against measurements on dense films and bulk glasses of oxides and oxynitrides, this method's mean error, and its root-mean-square error in a change, were: density 1% low and 5% (45 cases); Young's modulus 18% low and 21% (29 cases); index 1% high and 3% (34 cases); dielectric constant κ 3% low and 37% (76 cases); Tauc gap 13% low and 23% (31 cases, and 1 with no value). Over amorphous materials of all sorts, they were 1% high and 2% for 50 bond lengths, and 1% high and 13% for 53 coordination numbers. No formation energy or thermal conductivity was compared. Those cases had ε∞ from VASP's finite field at one k-point, so the index and κ with our DFT code's ε∞ haven't been compared with measurements.", "properties": {"density": {"bar": "met", "least_change_taken_as_resolved": "12%"}, "Young's modulus": {"bar": "missed, with an error in a change of 21% (23% among films), against a bar of 11% and 64% for predicting no change", "least_change_taken_as_resolved": "26%"}, "refractive index": {"bar": "missed, with an error in a change of 4.1% among films, against a bar of 3.5% and 19% for predicting no change", "least_change_taken_as_resolved": "7%"}, "dielectric constant κ": {"bar": "missed, with an error in a change of 37% (45% among films), against a bar of 15% and 90% for predicting no change", "least_change_taken_as_resolved": "57%"}, "mean bond length": {"bar": "missed, with an error in a change of 2.7% among films, against a bar of 2% and 22% for predicting no change", "least_change_taken_as_resolved": "4%"}, "mean coordination number": {"bar": "missed, with an error in a change of 13% (15% among films), against a bar of 10% and 69% for predicting no change", "least_change_taken_as_resolved": "17%"}}}, "density_g_per_cm3": {"mean": 6.521, "standard_error": 0.028, "cells": 6}, "youngs_modulus_gpa": {"mean": 110.007, "standard_error": 3.667, "cells": 6}, "refractive_index": {"mean": 2.199, "standard_error": 0.005, "cells": 4}, "static_dielectric_constant": {"mean": 15.25, "standard_error": 0.556, "cells": 4}, "mean_coordination": {"mean": 5.209, "standard_error": 0.039, "cells": 6}, "mean_bond_length_angstrom": {"mean": 2.103, "standard_error": 0.003, "cells": 6}, "formation_energy_ev_per_atom": {"mean": -1.704, "standard_error": 0.006, "cells": 6}, "reuss_lower_bound_on_youngs_modulus_gpa": 101.358, "neighbours": {"In": {"O": {"number": 5.629, "median_distance_angstrom": 2.164}}, "O": {"In": {"number": 2.129, "median_distance_angstrom": 2.164}, "Sn": {"number": 0.51, "median_distance_angstrom": 2.071}, "Zn": {"number": 1.138, "median_distance_angstrom": 2.001}}, "Sn": {"O": {"number": 5.933, "median_distance_angstrom": 2.071}}, "Zn": {"O": {"number": 4.363, "median_distance_angstrom": 2.001}}}, "notes_on_the_results": {"remarks": ["HSE06's highest filled and lowest empty levels at Γ, which may be a defect's, lie 2.01, 2.15, 1.97, 2.11 eV apart in the cells. It puts the six levels on each side of the gap 1.15 eV further apart, on average, than r²SCAN does.", "No Tauc gap is given, since the fitted line ends below the cells' lowest transitions.", "The cells' own indices are 2.198, 2.213, 2.187, 2.196, and those cells' mean density is 6.500 g/cm³."]}, "run_times": ["r²SCAN response to a field in our DFT code, 4 runs (100 to 102 atoms): 27 to 35 s each on one H100."]}